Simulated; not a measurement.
{"material": "amorphous SiO₂/largely crystalline HfO₂ with an oxide layer of 50% In and 50% Ti", "family": "dipole layers between amorphous silica and largely crystalline hafnia", "design": {"dopant": "In", "codopant": "Ti", "share": 50}, "added_cations_1e14_per_cm2": {"In": 3.63, "Ti": 3.63}, "method": "Learned potentials made this structure. NEP89 quenched the two films, and PET-MAD relaxed them, and then, with every mass set to 25 u, melted the middle of the stack at 5000 K, held it at 3200 K for 4.5 ps, cooled it to 1400 K in 9 ps and then to 100 K, and relaxed it. r²SCAN at 500 eV (PAW, Γ point, dipole correction) then relaxed it for up to 12 steps, towards 0.12 eV/Å. Atoms tagged 0 stayed where the potentials put them, and those tagged 2 moved as one body. The undoped stacks' and crystalline oxides' values were calculated beforehand in the DFT code, with the same PAW files. A threshold shift is the vacuum step of a blank, which is the same stack with a layer of HfO₂, less this stack's.", "check_against_measurements": "This method missed its check: for six elements, differences between mean shifts were 0.32 V off, where 0.25 was allowed and predicting no change gives 0.44. That supports a large change's direction, and not its size. The other quantities are unchecked. No measured shift was compared for In. Measured with Ti alone, in other stacks: about +0.25 V for 1 nm of its oxide (Maeng et al., Applied Physics Letters 96, 082905, 2010).", "limits": "There is no silicon channel, gate metal or fixed charge, and the layer was put at the interface by hand. The potentials have no explicit long-range electrostatics. PET-MAD's energies favour large dipoles more than r²SCAN's do, so it probably exaggerates differences between layers. The slab's free faces can set its gap. The melt's height is fixed by an assumed volume for each oxide, which the added thickness mostly repeats.", "note": "This is one small glass. Its step scatters from glass to glass by 0.6 to 1.2 V, depending on the layer, so only the mean of many is a prediction. A state's shares are as the DFT code divides it among the atoms, and another division would give other shares.", "zero_of_the_shifts": "The blank only adds HfO₂ to HfO₂, which should shift nothing, yet its vacuum step lies 0.26 ± 0.05 V from that of the stack with no layer, for an unknown cause. So the zero of these shifts is unsure by about that much, and those from the blank were mostly more negative than the measured ones. This layer's mean shift is negative from the blank and positive from the stack with no layer, so the calculation doesn't show which way it moves a threshold.", "threshold_shift_of_all_cells_V": {"mean": -0.048, "standard_error": 0.059, "cells": 126, "mean_from_the_stack_with_no_layer": 0.223}, "r2SCAN": {"vacuum_step_hafnia_less_silica_eV": -1.054, "slab_gap_eV": 3.159, "highest_filled_state_shares": {"O": 0.95, "Si": 0.01, "Hf": 0.03, "Ti": 0.01, "In": 0.01}, "lowest_empty_state_shares": {"O": 0.46, "Si": 0.03, "Hf": 0.01, "Ti": 0.18, "In": 0.32}, "threshold_shift_V": -0.49, "largest_force_left_eV_per_angstrom": 0.099, "dopants": {"In": {"effective_coordination_number": 5.06, "oxygen_bond_angstrom": 2.136, "share_of_its_oxygens_on_Si": 0.44, "share_of_its_oxygens_on_Hf": 0.61}, "Ti": {"effective_coordination_number": 4.41, "oxygen_bond_angstrom": 1.869, "share_of_its_oxygens_on_Si": 0.5, "share_of_its_oxygens_on_Hf": 0.38}}, "Si_O_Si_bridges": 40, "oxygens_on_one_Si": 16, "O_O_bonds": 0}, "structure_from_the_learned_potentials": {"cell_angstrom": [10.5, 10.5, 29.0], "elements": "O Si Si Si O O O Si O O O O O O O Si O O Si Si O O Si O O Si O O Si O Si O Si O Si O O O Si O O O O O Si Si O O O Si O O O O Si O O Si O O O O O Si O Si O Si Si Si O O O O O Hf O Hf O O Hf Hf Hf Hf Hf O O O Hf O O O O Hf O Hf O O O O O O O O O O O O O Hf O Hf Hf O Hf Hf O O O O Hf Hf O O O Hf O O Hf O Hf Hf Hf O O O Hf O O O O Hf O O O Ti O O Ti O Ti O O In O O O O O O O In O In Ti In", "tags": "1110101001101010110001001000111010000111111011110110101010000101001110101111211111112121212222212212122212221221222111112111222111222211221221211111111111111111111111", "positions_angstrom": [[9.664, 4.143, 11.447], [6.94, 9.448, 10.52], [1.9, 8.308, 11.827], [6.634, 8.382, 7.493], [6.953, 2.656, 10.307], [3.826, 2.789, 8.808], [6.533, 2.511, 18.003], [9.465, 2.589, 8.261], [0.504, 2.255, 7.797], [3.117, 5.419, 18.099], [0.716, 8.301, 10.696], [0.215, 10.23, 7.754], [3.89, 10.142, 14.819], [9.564, 5.928, 6.073], [7.946, 0.205, 10.518], [0.152, 10.073, 6.119], [2.798, 6.95, 11.609], [7.22, 5.109, 11.39], [8.408, 1.641, 5.824], [4.251, 2.934, 7.268], [5.741, 6.997, 7.495], [9.26, 0.521, 14.491], [5.97, 5.375, 7.416], [7.142, 5.053, 6.352], [7.15, 9.425, 13.955], [5.689, 0.572, 6.086], [8.088, 7.968, 6.95], [10.138, 7.206, 8.384], [2.33, 0.73, 11.276], [2.46, 3.979, 10.914], [6.439, 4.183, 10.347], [8.391, 1.663, 7.459], [3.739, 3.118, 10.383], [6.766, 9.087, 8.935], [2.854, 0.858, 6.132], [1.548, 0.157, 5.459], [4.211, 0.313, 5.416], [1.368, 0.868, 9.985], [0.04, 7.024, 9.915], [7.49, 4.036, 14.439], [4.921, 4.074, 10.88], [5.684, 9.788, 11.574], [1.377, 5.18, 12.817], [4.683, 4.481, 6.969], [8.781, 5.44, 11.695], [6.336, 8.735, 12.715], [5.142, 4.739, 15.038], [9.417, 2.163, 9.816], [3.076, 2.492, 6.207], [8.196, 1.763, 10.826], [1.123, 5.834, 10.042], [6.43, 4.784, 8.851], [9.212, 6.614, 10.694], [9.149, 4.119, 7.864], [3.036, 2.771, 16.392], [2.651, 0.53, 7.742], [2.713, 9.707, 11.611], [9.586, 7.378, 6.85], [9.504, 0.503, 5.425], [8.792, 3.213, 5.425], [6.974, 1.133, 5.235], [3.627, 1.673, 11.111], [6.045, 9.573, 6.58], [8.383, 9.714, 14.999], [5.433, 1.809, 7.122], [8.686, 4.574, 6.37], [1.496, 1.328, 12.611], [8.126, 5.526, 14.587], [1.999, 5.523, 11.376], [1.196, 0.878, 8.376], [8.436, 1.994, 12.417], [10.424, 8.464, 5.953], [8.363, 2.692, 20.105], [1.578, 9.312, 15.939], [1.31, 2.607, 20.06], [8.462, 6.308, 17.783], [10.088, 1.235, 21.95], [3.08, 4.023, 19.65], [6.789, 7.388, 18.214], [4.583, 7.313, 16.223], [5.047, 1.069, 18.556], [10.123, 3.788, 19.556], [10.168, 9.031, 19.629], [6.496, 9.005, 19.557], [6.588, 5.014, 23.338], [1.358, 10.286, 19.874], [4.839, 8.966, 23.703], [4.842, 2.555, 20.044], [4.839, 7.598, 22.232], [1.361, 5.128, 19.917], [3.083, 3.764, 21.752], [6.587, 6.482, 21.944], [10.091, 3.764, 21.755], [10.087, 5.013, 23.341], [3.085, 1.235, 21.947], [8.302, 1.16, 17.678], [4.834, 3.717, 23.703], [1.34, 8.963, 23.704], [5.31, 7.603, 13.257], [10.086, 6.483, 21.948], [4.802, 7.759, 19.987], [1.339, 3.716, 23.715], [1.336, 0.906, 23.765], [8.337, 0.909, 23.764], [7.091, 0.356, 19.085], [8.334, 6.161, 23.762], [6.594, 3.762, 21.755], [4.838, 0.907, 23.757], [4.997, 5.069, 19.703], [4.838, 2.348, 22.231], [6.595, 9.011, 21.749], [3.798, 9.243, 16.535], [1.337, 7.598, 22.229], [1.336, 6.16, 23.762], [8.338, 7.6, 22.23], [1.391, 6.507, 18.39], [9.987, 2.498, 17.912], [8.334, 5.126, 19.367], [10.47, 5.046, 17.899], [10.012, 7.574, 18.168], [10.087, 10.26, 23.335], [3.065, 9.28, 19.693], [1.35, 7.786, 20.06], [6.439, 4.939, 17.418], [3.089, 6.484, 21.948], [6.59, 10.263, 23.334], [10.09, 9.012, 21.748], [2.46, 4.056, 15.648], [6.664, 3.845, 19.561], [3.012, 7.96, 18.099], [1.337, 2.351, 22.239], [8.339, 2.352, 22.237], [3.086, 10.259, 23.334], [8.342, 3.718, 23.714], [4.641, 2.431, 16.226], [5.387, 9.647, 17.664], [3.086, 5.012, 23.339], [6.591, 1.234, 21.944], [4.776, 10.336, 20.101], [4.839, 6.16, 23.765], [8.341, 8.966, 23.705], [4.842, 6.536, 18.28], [3.087, 9.011, 21.747], [8.895, 5.96, 13.247], [9.071, 5.516, 15.912], [0.677, 8.022, 15.092], [9.845, 10.483, 18.332], [9.408, 8.433, 15.068], [5.304, 6.502, 14.763], [1.938, 1.583, 16.06], [8.63, 2.258, 14.254], [7.902, 10.101, 16.476], [3.159, 0.156, 18.028], [0.615, 3.29, 12.548], [10.209, 3.173, 14.461], [2.939, 2.756, 18.051], [7.653, 2.183, 15.877], [1.35, 8.418, 13.361], [1.177, 6.604, 16.074], [8.33, 8.265, 20.134], [7.422, 8.241, 11.546], [0.504, 4.548, 15.904], [7.068, 6.654, 15.065], [1.206, 1.212, 18.296], [6.206, 3.568, 16.108], [2.021, 0.295, 14.424]]}, "structure_after_r2SCAN": {"cell_angstrom": [10.5, 10.5, 29.0], "elements": "O Si Si Si O O O Si O O O O O O O Si O O Si Si O O Si O O Si O O Si O Si O Si O Si O O O Si O O O O O Si Si O O O Si O O O O Si O O Si O O O O O Si O Si O Si Si Si O O O O O Hf O Hf O O Hf Hf Hf Hf Hf O O O Hf O O O O Hf O Hf O O O O O O O O O O O O O Hf O Hf Hf O Hf Hf O O O O Hf Hf O O O Hf O O Hf O Hf Hf Hf O O O Hf O O O O Hf O O O Ti O O Ti O Ti O O In O O O O O O O In O In Ti In", "tags": "1110101001101010110001001000111010000111111011110110101010000101001110101111211111112121212222212212122212221221222111112111222111222211221221211111111111111111111111", "positions_angstrom": [[9.698, 4.1, 11.299], [6.906, 9.405, 10.512], [1.847, 8.3, 11.784], [6.634, 8.382, 7.493], [6.933, 2.595, 10.198], [3.826, 2.789, 8.808], [6.218, 2.255, 17.767], [9.465, 2.589, 8.261], [0.504, 2.255, 7.797], [2.882, 5.132, 17.862], [0.71, 8.312, 10.618], [0.215, 10.23, 7.754], [3.577, 9.874, 14.612], [9.564, 5.928, 6.073], [7.943, 0.13, 10.539], [0.152, 10.073, 6.119], [2.716, 6.922, 11.643], [7.243, 5.036, 11.35], [8.408, 1.641, 5.824], [4.251, 2.934, 7.268], [5.741, 6.997, 7.495], [9.112, 0.338, 14.362], [5.97, 5.375, 7.416], [7.142, 5.053, 6.352], [6.921, 9.323, 13.887], [5.689, 0.572, 6.086], [8.088, 7.968, 6.95], [10.138, 7.206, 8.384], [2.315, 0.71, 11.264], [2.472, 3.983, 10.89], [6.436, 4.126, 10.317], [8.391, 1.663, 7.459], [3.737, 3.098, 10.387], [6.766, 9.087, 8.935], [2.854, 0.858, 6.132], [1.548, 0.157, 5.459], [4.211, 0.313, 5.416], [1.367, 0.858, 9.971], [0.03, 7.013, 9.904], [7.333, 3.85, 14.254], [4.942, 4.016, 10.902], [5.605, 9.753, 11.489], [1.295, 5.115, 12.79], [4.683, 4.481, 6.969], [8.803, 5.367, 11.637], [6.16, 8.642, 12.619], [4.954, 4.53, 14.718], [9.412, 2.095, 9.788], [3.076, 2.492, 6.207], [8.161, 1.701, 10.747], [1.105, 5.818, 10.02], [6.43, 4.784, 8.851], [9.222, 6.617, 10.725], [9.149, 4.119, 7.864], [2.829, 2.505, 16.143], [2.651, 0.53, 7.742], [2.688, 9.68, 11.59], [9.586, 7.378, 6.85], [9.504, 0.503, 5.425], [8.792, 3.213, 5.425], [6.974, 1.133, 5.235], [3.608, 1.657, 11.115], [6.045, 9.573, 6.58], [8.192, 9.566, 14.887], [5.433, 1.809, 7.122], [8.686, 4.574, 6.37], [1.426, 1.28, 12.551], [7.948, 5.339, 14.441], [1.943, 5.484, 11.37], [1.196, 0.878, 8.376], [8.395, 1.979, 12.317], [10.424, 8.464, 5.953], [8.137, 2.354, 19.776], [1.297, 9.046, 15.861], [1.088, 2.309, 19.779], [8.237, 6.096, 17.656], [9.852, 0.92, 21.687], [2.875, 3.736, 19.402], [6.525, 7.121, 17.954], [4.357, 7.041, 15.974], [4.784, 0.794, 18.34], [9.903, 3.514, 19.324], [9.932, 8.77, 19.389], [6.249, 8.737, 19.3], [6.352, 4.699, 23.076], [1.136, 9.997, 19.618], [4.604, 8.651, 23.44], [4.608, 2.271, 19.83], [4.604, 7.283, 21.97], [1.158, 4.836, 19.7], [2.848, 3.449, 21.49], [6.352, 6.167, 21.681], [9.856, 3.448, 21.493], [9.852, 4.698, 23.079], [2.85, 0.919, 21.685], [8.061, 1.007, 17.566], [4.599, 3.402, 23.441], [1.105, 8.648, 23.442], [5.104, 7.505, 13.05], [9.851, 6.167, 21.686], [4.564, 7.468, 19.731], [1.104, 3.401, 23.453], [1.101, 0.59, 23.502], [8.102, 0.594, 23.501], [6.812, 0.099, 18.885], [8.099, 5.846, 23.5], [6.359, 3.446, 21.493], [4.603, 0.592, 23.494], [4.771, 4.791, 19.449], [4.603, 2.033, 21.969], [6.36, 8.696, 21.487], [3.566, 8.959, 16.306], [1.102, 7.282, 21.967], [1.101, 5.844, 23.5], [8.103, 7.285, 21.968], [1.18, 6.242, 18.19], [9.797, 2.296, 17.627], [8.081, 4.845, 19.187], [10.213, 4.83, 17.746], [9.82, 7.354, 17.914], [9.852, 9.945, 23.073], [2.837, 8.99, 19.452], [1.121, 7.508, 19.824], [6.194, 4.671, 17.162], [2.854, 6.168, 21.685], [6.355, 9.948, 23.072], [9.854, 8.697, 21.486], [2.222, 3.8, 15.443], [6.413, 3.57, 19.322], [2.793, 7.665, 17.859], [1.102, 2.035, 21.976], [8.104, 2.037, 21.974], [2.851, 9.944, 23.072], [8.107, 3.402, 23.451], [4.412, 2.195, 15.854], [5.155, 9.369, 17.421], [2.851, 4.697, 23.077], [6.356, 0.919, 21.682], [4.533, 10.046, 19.877], [4.604, 5.844, 23.503], [8.106, 8.651, 23.443], [4.6, 6.259, 18.014], [2.852, 8.696, 21.485], [8.9, 5.77, 13.219], [8.818, 5.326, 15.809], [0.428, 7.791, 14.961], [9.578, 10.302, 18.213], [9.174, 8.251, 14.918], [5.085, 6.293, 14.483], [1.684, 1.335, 15.886], [8.484, 2.102, 14.148], [7.708, 9.944, 16.358], [2.935, -0.127, 17.793], [0.547, 3.212, 12.495], [10.049, 3.008, 14.336], [2.841, 2.459, 17.808], [7.454, 2.004, 15.72], [1.169, 8.44, 13.269], [0.961, 6.354, 15.894], [8.094, 7.932, 19.847], [7.314, 8.162, 11.512], [0.281, 4.312, 15.794], [6.848, 6.469, 14.776], [0.984, 0.934, 18.042], [5.965, 3.338, 15.849], [1.677, 0.022, 14.277]]}, "run_times": ["melt and quench of 2 cells with the learned potential PET-MAD, 64 runs (166 atoms): 2,006 to 6,057 s each on 4 vCPUs (AMD EPYC, Intel Xeon).", "r²SCAN relaxation, 127 runs (166 atoms): 87 to 971 s each on 16 vCPUs (AMD EPYC, Intel Xeon).", "HSE06 single point, 4 runs (166 atoms): 554 to 1,938 s each on 16 vCPUs (AMD EPYC, Intel Xeon)."]}